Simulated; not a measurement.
{"reaction": "YBr2 → YBr + Br", "what": "Loss of Br from yttrium dibromide as a radical, in the gas", "about": "Each species is calculated as one uncharged molecule in vacuum, in its lowest form found, whatever its form in a real solid, liquid or vapour. Molecules are chosen to fill series, and some have never been made.", "series": ["Loss of Br from MBr2 as a radical, in the gas", "Loss of X from YX2 as a radical, in the gas", "Loss of Br from YBrₙ as a radical, in the gas"], "method": {"program": "The DFT code, in Gaussian basis sets, with all electrons and scalar relativity (X2C).", "structures": "Shapes, conformers and spins were searched with the learned potential OrbMol-v2. The lowest few of each spin were then relaxed in PBE0-D3(BJ), which also gave the harmonic vibrations. That used x2c-TZVPPall on C and H, and the energies' basis on other atoms.", "energies": "Single points on those structures, each with a search for lower electronic states, in x2c-TZVPPall (quadruple zeta from K on) with added diffuse functions, and with no counterpoise correction. Open shells are unrestricted, and so is a singlet where that lowers it. Each species has the spin that is lowest in ωB97M-V, which is the main method. ωB97M(2) is a double hybrid. Its second-order term can fail badly for a partly filled d shell, above all in the first row.", "CCSD(T)": "On restricted Hartree–Fock orbitals, in x2c-TZVPPall, plus MP2's change on going to x2c-QZVPPall with added diffuse functions. Hf to Hg instead have cc-pwCVTZ-PP and cc-pwCVQZ-PP, with core potentials. The valence is correlated, with any shells just under it, and the rest is frozen. It isn't extrapolated to a complete basis.", "thermal_terms": "An ideal gas at 1 bar, of rigid rotors with PBE0-D3(BJ)'s unscaled harmonic vibrations. The entropy of modes under about 100 cm⁻¹ is damped by Grimme's formula. Only one conformer counts, so entropies and free energies of floppy molecules are rough. All the methods share these terms, and the spin–orbit shift.", "charges_and_bond_orders": "Intrinsic charges and spin populations come from the DFT code's own form of intrinsic atomic orbitals, and bond orders are Wiberg–Mayer indices in similar orbitals.", "spin_orbit_coupling": "Its shift is that of self-consistent two-component PBE0, in a triple-zeta basis with spin–orbit core potentials on heavy atoms. A light degenerate radical has its first-order lowering instead, and a free F, Cl or Br atom has its hydride's shift plus that lowering (an atom's from the DFT code's built-in PBE atom)."}, "check_against_measurements": "This reaction counts as unchecked, as the check had too few cases like it. On 30 measured transition metals' bond enthalpies (nearly all to F, Cl or methyl, and none of them to Zr or Hf), ωB97M-V is off by a mean of 18 kJ/mol (4.8%), and passes the marks that were set beforehand.", "check_of_the_search": "Of 139 random reactions that were searched again, with 2.5 times the effort and other random starts, 0 of 263 species and 2 of 32 saddles came out over 4 kJ/mol lower. The largest fall in a barrier was 41 kJ/mol (13%). The reaction enthalpies moved by a mean of 0.1 kJ/mol (0.04%). That leaves out 1 whose repeat hadn't ended.", "products_less_reactants": {"enthalpy_at_298_K_kJ_per_mol": {"ωB97M-V": 403.7, "PBE0-D3(BJ)": 431.7, "r²SCAN-D4": 438.5, "ωB97M(2)": 418.8, "CCSD(T)": 404.5}, "agreement": "The 5 values agree on its sign. They span 35 kJ/mol, or 9% of ωB97M-V's.", "its_parts_kJ_per_mol": {"ωB97M-V electronic energy": 420.1, "spin–orbit shift": -16.1, "PBE0-D3(BJ) zero-point energy": -1.7, "heating to 298 K": 1.4}, "PBE0-D3(BJ)_entropy_at_298_K_J_per_mol_K": 100, "ωB97M-V_Gibbs_energy_at_1_bar_kJ_per_mol": {"298 K": 374, "500 K": 353, "700 K": 331}, "D3(BJ)_dispersion's_part_of_PBE0's_value_kJ_per_mol": 4.8}, "the_broken_bond_in_PBE0-D3(BJ)": {"ligand": "Br", "distances_Å": {"Y–Br": 2.569}, "bond_order": 1.03, "relaxed_force_constant_N_per_m": 164, "ligand's_intrinsic_charge_e": -0.4, "ligand's_Bader_charge_e": -0.72, "electronic_energy_to_part_the_unrelaxed_fragments_kJ_per_mol": 447, "their_relaxation_afterwards_kJ_per_mol": {"the rest": 0, "the ligand": 0}}, "ceilings_on_the_rate": {"method": "A rough ceiling, as no path was searched: the equilibrium constant, times the rate at which the two products would rejoin if every collision of hard spheres 5 Å across did so, and at most kT/h. A barrier to rejoining, a change of spin or the need to line up makes the real rate lower, perhaps by powers of ten. It's the forward rate alone, in the high-pressure limit, so a small molecule at a reactor's pressure can be far slower, and a surface far faster. The rates aren't checked against measurements, and an error of 10 kJ/mol changes one 8-fold at 300 °C. The methods share their entropies, whose error can be tenfold too, and isn't in the spread.", "200 °C": {"log10_of_the_rate_per_s": {"ωB97M-V": -29.5, "PBE0-D3(BJ)": -32.6, "r²SCAN-D4": -33.4, "ωB97M(2)": -31.2, "CCSD(T)": -29.6}, "spread_across_methods_in_powers_of_ten": 3.8, "in_ωB97M-V": {"set_by": "the products' parting", "ΔH_kJ_per_mol": 404, "log10_of_the_prefactor_of_exp(−ΔH/RT)_per_s": 15.1}}, "300 °C": {"log10_of_the_rate_per_s": {"ωB97M-V": -21.7, "PBE0-D3(BJ)": -24.3, "r²SCAN-D4": -24.9, "ωB97M(2)": -23.1, "CCSD(T)": -21.8}, "spread_across_methods_in_powers_of_ten": 3.2, "in_ωB97M-V": {"set_by": "the products' parting", "ΔH_kJ_per_mol": 404, "log10_of_the_prefactor_of_exp(−ΔH/RT)_per_s": 15.1}}, "400 °C": {"log10_of_the_rate_per_s": {"ωB97M-V": -16.3, "PBE0-D3(BJ)": -18.5, "r²SCAN-D4": -19.0, "ωB97M(2)": -17.5, "CCSD(T)": -16.3}, "spread_across_methods_in_powers_of_ten": 2.7, "in_ωB97M-V": {"set_by": "the products' parting", "ΔH_kJ_per_mol": 404, "log10_of_the_prefactor_of_exp(−ΔH/RT)_per_s": 15.1}}}, "species": [{"species": "YBr2", "name": "yttrium dibromide", "formula": "Br2Y", "spin": "doublet", "⟨S²⟩_in_ωB97M-V": 0.751, "starts_relaxed": {"by the learned potential": 8, "by DFT, until clearly higher": 3}, "in_PBE0-D3(BJ)": {"bonds_to_the_centre": [{"ligand": "Br", "count": 2, "distances_Å": {"Y–Br": 2.569}, "bond_order": 1.03, "relaxed_force_constant_N_per_m": 164, "ligand's_intrinsic_charge_e": -0.4}], "angles_degrees": {"Br–Y–Br": [129]}, "centre's_charge_e": {"intrinsic": 0.79, "Bader": 1.44}, "centre's_intrinsic_spin_population": 1.01, "dipole_moment_D": 2.92, "highest_filled_level_eV": -5.08, "orbital_gap_eV": 2.53, "zero_point_energy_kJ_per_mol": 3.3, "entropy_at_298_K_J_per_mol_K": 330, "strongest_harmonic_infrared_bands_[cm⁻¹,km/mol]": [[231, 11], [284, 71]], "atoms_Å": "Y 0.000 0.000 0.000; Br -2.404 -0.455 0.782; Br 1.485 -1.424 -1.538"}}, {"species": "YBr", "name": "yttrium monobromide", "formula": "BrY", "spin": "singlet", "spins_tried": ["singlet", "triplet"], "electronic_energies_of_other_low_spins_over_this_one_kJ_per_mol": {"triplet": {"ωB97M-V": 65.8, "PBE0-D3(BJ)": 33.6, "r²SCAN-D4": 22.4, "ωB97M(2)": 64.8}}, "starts_relaxed": {"by the learned potential": 18, "by DFT, until clearly higher": 2}, "in_PBE0-D3(BJ)": {"bonds_to_the_centre": [{"ligand": "Br", "count": 1, "distances_Å": {"Y–Br": 2.537}, "bond_order": 1.16, "relaxed_force_constant_N_per_m": 173, "ligand's_intrinsic_charge_e": -0.35}], "centre's_charge_e": {"intrinsic": 0.35, "Bader": 0.71}, "dipole_moment_D": 2.97, "highest_filled_level_eV": -4.81, "orbital_gap_eV": 2.83, "zero_point_energy_kJ_per_mol": 1.6, "entropy_at_298_K_J_per_mol_K": 255, "strongest_harmonic_infrared_bands_[cm⁻¹,km/mol]": [[264, 26]], "atoms_Å": "Y 0.000 0.000 0.000; Br -2.089 0.540 1.335"}}, {"species": "Br", "name": "bromine atom", "formula": "Br", "smiles": "[Br]", "spin": "doublet", "⟨S²⟩_in_ωB97M-V": 0.752}], "run_times": ["search over shapes, conformers and spins, with the learned potential OrbMol-v2, 2 runs (2 to 3 atoms): 8 to 9 s each on 4 vCPUs (AMD EPYC).", "PBE0-D3(BJ) relaxations and vibrations, in the DFT code, 3 runs (1 to 3 atoms): 7 to 555 s each on 4 vCPUs (AMD EPYC, Intel Xeon).", "single points in four functionals, with PBE0's charges and bond orders, in the DFT code, 4 runs (1 to 3 atoms): 12 to 168 s each on 4 vCPUs (AMD EPYC, Intel Xeon).", "PBE0 single points without and with spin–orbit coupling, in the DFT code, 3 runs (2 to 3 atoms): 3 to 54 s each on 4 vCPUs (AMD EPYC).", "CCSD(T) in a triple-zeta basis, and MP2 in a quadruple-zeta one, in the DFT code (3 atoms): 70 s on 8 vCPUs (AMD EPYC).", "CCSD(T) in a triple-zeta basis, and MP2 in a quadruple-zeta one, in the DFT code, 2 runs (1 to 2 atoms): 4 to 13 s each on 4 vCPUs (AMD EPYC).", "PBE0-D3(BJ) single points of the two unrelaxed fragments, in the DFT code (2 atoms): 40 s on 4 vCPUs (AMD EPYC)."]}